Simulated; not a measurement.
{"series": "Si(CH3)2(OH)* → Si(CH3)2* + OH*, on the clean faces of conductors", "what_changes": "the face", "about": "These values are gathered from the members' own records, and the series may have further members that aren't given here. A pair of members is compared in the methods that have both. The methods disagree on it if two put it in opposite orders, each by more than any stated margin, and it's otherwise too close to tell if one is within that margin. Signs are counted likewise. A percentage is null where the mean size is within the margin. Agreement between methods doesn't show that they're right.", "quantities": [{"quantity": "the reaction's energy, in eV", "methods_and_checks": ["Plane-wave PAW DFT. rev-vdW-DF2 made the structures and vibrations, from starts that learned potentials proposed, and r²SCAN+rVV10, optB88-vdW and RPBE are single points on those structures. optB88-vdW is close kin to rev-vdW-DF2, so their agreement shows little, and RPBE has no dispersion, so it binds large fragments too weakly. A star marks what is adsorbed. Each fragment is alone in its cell on a clean face, where a film that grows is crowded and rough. Energies are electronic, with no zero-point energy unless they say so. Against 9 binding energies of H, O and small molecules on Ru, Rh and Ir, derived from measurements, the mean absolute error was 0.33 eV (29% of the mean size) in rev-vdW-DF2, 0.49 (43%) in r²SCAN+rVV10, 0.33 (29%) in optB88-vdW and 0.29 (25%) in RPBE. In rev-vdW-DF2, all of them were too strong. RPBE's error is mostly that of NH₃ and two alkanes, which it binds too weakly or not at all. In rev-vdW-DF2, 7 differences between them of over 0.2 eV (0.61 on average) were 25% off, and 100% had the right sign. So rev-vdW-DF2 missed our pass mark (0.2 eV and 25%, with differences under 50% off and 85% right in sign). Trends between faces are barely tested. No measured case had a halogen, a precursor or a large ligand, or was on Mo or a compound."], "members": [{"member": "Mo(110)", "rev-vdW-DF2": -0.18, "r²SCAN+rVV10": -0.22, "optB88-vdW": -0.15, "RPBE": -0.09}, {"member": "Ru(0001)", "rev-vdW-DF2": 0.34, "r²SCAN+rVV10": 0.34, "optB88-vdW": 0.39, "RPBE": 0.43}, {"member": "W(110)", "rev-vdW-DF2": -0.12, "r²SCAN+rVV10": -0.2, "optB88-vdW": -0.06, "RPBE": -0.01}], "agreement": {"margin": 0.05, "all methods but RPBE": {"on_each_member's_sign": {"agree": 3, "disagree": 0}, "on_each_pair's_order": {"agree": 2, "disagree": 0, "too_close_to_tell": 1}}, "all methods": {"on_each_member's_sign": {"agree": 2, "disagree": 0, "too_close_to_tell": 1}, "on_each_pair's_order": {"agree": 2, "disagree": 0, "too_close_to_tell": 1}}, "r²SCAN+rVV10 against rev-vdW-DF2": {"on_each_member's_sign": {"agree": 3, "disagree": 0}, "on_each_pair's_order": {"agree": 2, "disagree": 0, "too_close_to_tell": 1}, "mean_difference": -0.04, "mean_absolute_difference_as_percent_of_the_mean_size": 18.8, "mean_absolute_difference_in_changes_between_members_as_percent_of_their_mean_size": 15.4}, "optB88-vdW against rev-vdW-DF2": {"on_each_member's_sign": {"agree": 3, "disagree": 0}, "on_each_pair's_order": {"agree": 3, "disagree": 0}, "mean_difference": 0.0467, "mean_absolute_difference_as_percent_of_the_mean_size": 21.9, "mean_absolute_difference_in_changes_between_members_as_percent_of_their_mean_size": 5.8}, "RPBE against rev-vdW-DF2": {"on_each_member's_sign": {"agree": 2, "disagree": 0, "too_close_to_tell": 1}, "on_each_pair's_order": {"agree": 3, "disagree": 0}, "mean_difference": 0.0967, "mean_absolute_difference_as_percent_of_the_mean_size": 45.3, "mean_absolute_difference_in_changes_between_members_as_percent_of_their_mean_size": 3.8}}}, {"quantity": "the barrier, as the rise from the reactants to the highest of them, the top and the products, in eV", "methods_and_checks": ["Plane-wave PAW DFT. rev-vdW-DF2 made the structures and vibrations, from starts that learned potentials proposed, and r²SCAN+rVV10, optB88-vdW and RPBE are single points on those structures. optB88-vdW is close kin to rev-vdW-DF2, so their agreement shows little, and RPBE has no dispersion, so it binds large fragments too weakly. A star marks what is adsorbed. Each fragment is alone in its cell on a clean face, where a film that grows is crowded and rough. Energies are electronic, with no zero-point energy unless they say so. Against 15 barriers of small molecules on Ru, Rh, Ir and NiAl, derived from measurements (three are those of functionals that match molecular beams, one of them RPBE), the mean absolute error was 0.41 eV (46% of the mean size) in rev-vdW-DF2, 0.50 (55%) in r²SCAN+rVV10, 0.35 (39%) in optB88-vdW and 0.16 (18%) in RPBE. On average rev-vdW-DF2 put the 7 from the gas 0.56 eV (77%) too low, the 5 splittings on the surface 0.29 eV (31%) too low and the 3 recombinations 0.28 eV (22%) too high. In rev-vdW-DF2, 29 differences between them of over 0.2 eV (0.87 on average) were 58% off, and 86% had the right sign. So rev-vdW-DF2 missed our pass mark (0.2 eV and 25%, with differences under 50% off and 85% right in sign). RPBE met it. Trends between faces are barely tested. No measured case had a halogen, a precursor or a large ligand, or was on Mo or a silicide."], "members": [{"member": "Mo(110)", "rev-vdW-DF2": 0.49, "r²SCAN+rVV10": 0.53, "optB88-vdW": 0.5, "RPBE": 0.58}, {"member": "Ru(0001)", "rev-vdW-DF2": 0.74, "r²SCAN+rVV10": 0.78, "optB88-vdW": 0.78, "RPBE": 0.85}, {"member": "W(110)", "r²SCAN+rVV10": 0.7, "optB88-vdW": 0.68, "RPBE": 0.63}]}]}